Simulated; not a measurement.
{"formula": "AgBr", "space_group": "Fm-3m", "property": "relaxed structure and ground state", "method": {"name": "optB88-vdW", "program": "VASP 6.6.1", "in_general": "The crystal is relaxed with density functional theory in VASP, a plane-wave PAW code, using optB88-vdW, a nonlocal van der Waals functional, with spin. DFT starts from a learned potential's guess (PET-MAD or PET-OMat) where that lies near the starting structure, and from the starting structure too where the guess goes far. A few collinear magnetic orders are tried wherever a moment survives, and the relaxation keeps the starting symmetry unless such an order lowers it. All this is at 0 K, for perfectly ordered crystals, without zero-point energy, spin–orbit coupling or a Hubbard U. VASP gives the energies, forces and stresses, and our own optimiser moves the atoms and the cell, with the stress corrected for the finite cutoff."}, "values": {"volume_Å3_per_atom": 24.41, "density_g_per_cm3": 6.39, "formation_energy_eV_per_atom": -0.343, "band_gap_eV": 0.62, "least_direct_gap_eV": 2.4, "magnetic_order": "none"}, "structure": {"cell": {"a": 5.802}, "sites": [["Ag", "4a", 0, 0, 0], ["Br", "4b", 0.5, 0.5, 0.5]], "relaxed_in": "optB88-vdW", "starting_structure": "a measured one from the Crystallography Open Database", "before_relaxation": {"space_group": "Fm-3m", "cell": {"a": 5.772}, "sites": [["Ag", "4a", 0, 0, 0], ["Br", "4b", 0.5, 0.5, 0.5]]}}, "measured": ["Measured at an unlisted temperature: a = 5.772 Å (Hull and Keen, Physical Review B, 1999; COD 9011682). The relaxed volume is 1.6% larger."], "notes_on_the_results": {"notes": ["Relaxed AgBr: space group Fm-3m, 2 atoms in the primitive cell, 24.41 Å³ per atom, 6.39 g/cm³", "Neighbours: Ag has 6 Br at 2.90 Å [AgBr₆ octahedron]. Br has 6 Ag at 2.90 Å.", "Formation energy: −0.343 eV per atom, from fcc Ag (space group Fm-3m) and solid Br₂ (space group Cmce).", "Magnetism: no moments. No lower state came from starting with parallel or opposed spins.", "Band gap (optB88-vdW): 0.62 eV, indirect, from L to Γ. The least direct gap is 2.40 eV, at Γ."]}, "run_times": {"this_calculation": ["VASP, optB88-vdW single point, 5 runs: from 10 s (2 atoms, 5×5×5 k-mesh, spin-polarised, light settings) to 42 s (4 atoms, 108 k-points, spin-polarised, light settings) on 16 vCPUs (AMD EPYC), summing to 99 s.", "The learned potential PET-OMat, finite-difference Hessian to precondition DFT's relaxation (2 atoms): 13 s on 4 vCPUs (AMD EPYC).", "VASP, optB88-vdW relaxation (2 atoms, 6×6×6 k-mesh, 3 steps): 33 s on 16 vCPUs (Intel Xeon).", "VASP, optB88-vdW single point with band energies (2 atoms, 432 k-points, bands at 109 k-points): 23 s on 16 vCPUs (Intel Xeon).", "Together these used 42 vCPU-minutes."]}}